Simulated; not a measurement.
{"formula": "YbGa4", "space_group": "C2/m", "property": "electric field gradients and quadrupole couplings", "method": {"name": "r²SCAN", "program": "dft", "known_error": "In our tests on 74 crystals, 83 quadrupole couplings of various elements lay typically 10% from the measured ones, and within 25% four times in five, though small ones can be far off."}, "notes": ["The gradients are for atoms at rest. Vzz is the tensor's principal value of largest size. A coupling is the size of eQVzz/h, for the isotope's tabulated quadrupole moment Q (Stone, IAEA, INDC(NDS)-0833, 2021). A site's number counts its element's sites in the structure's order.", "Spin–orbit coupling is left out, which can move the gradients at and beside Yb. In our tests it moved some heavy elements' by next to nothing, and Bi's in Bi₂Se₃ by over half.", "The remaining notes are on the crystal's structure and ground state.", "r²SCAN binds trivalent Yb too weakly, by about 0.6 eV for each Yb atom beyond its usual error, and divalent YbCl₂ by 0.4, in our tests against measurement. It also puts Yb's filled 4f levels too high, which narrows the gap of a compound of divalent Yb or closes it."], "structure": {"cell": {"a": 6.074, "b": 6.045, "c": 6.025, "beta": 119.03}, "sites": [["Yb", "2a", 0, 0, 0], ["Ga", "4h", 0, 0.2313, 0.5], ["Ga", "4i", 0.4056, 0, 0.7702]], "relaxed_in": "r²SCAN", "starting_structure": "a measured one from the Crystallography Open Database"}, "values": {"sites": {"Yb": {"Vzz_1e21_V_per_m2": null}, "Ga1": {"Vzz_1e21_V_per_m2": -5.25, "asymmetry": 0.28, "Vzz_axis": "at 51° to its shortest bond (to Ga)", "isotope": "69Ga", "quadrupole_coupling_size_MHz": 21.7, "highest_NQR_line_MHz": 11.0}, "Ga2": {"Vzz_1e21_V_per_m2": -1.94, "asymmetry": 0.42, "Vzz_axis": "towards a neighbouring Ga", "isotope": "69Ga", "quadrupole_coupling_size_MHz": 8.01, "highest_NQR_line_MHz": 4.12}}}, "ground_state": {"method": "r²SCAN", "program": "dft", "energy_above_hull_meV_per_atom": 0, "magnetic_order": "none"}, "notes_on_the_results": {"notes": ["In 10²¹ V/m², Vzz comes out as +2.38 (asymmetry 0.20) at Yb. That isn't given as a value, since the f shell may be partly filled, and this calculation can't be relied on for which of its orbitals are filled.", "By Löwdin's projections, Ga1's p orbital along the axis of Vzz holds 0.78 electrons, and the two across it 0.62 each on average; Ga2's p orbital along the axis of Vzz holds 0.74 electrons, and the two across it 0.75 each on average. These counts move charge from anions to cations, so they compare only between sites with like neighbours, and to about 0.03 electron. In our tests an imbalance of under 0.2 electron followed the gradient poorly.", "The remaining notes are on the crystal's structure and ground state.", "Spin–orbit coupling takes the ground state's density of states at the Fermi level from 0.24 to 0.37 per eV per atom."]}, "run_times": {"this_property": ["r²SCAN single point with electric field gradients, 2 runs (5 atoms): 17 s (1,944 k-points) and 37 s (4,096 k-points) on 16 vCPUs (AMD EPYC).", "r²SCAN single point (5 atoms, 896 k-points): 53 s on 4 vCPUs (AMD EPYC).", "Together these used 18 vCPU-minutes."]}}